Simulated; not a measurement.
{"material": "Pnma NiSi(111) on Fd-3m Ti₂C(100)", "family": "joints between two conductors", "design": {"substrate": "Ti2C", "film": "NiSi", "fit": 1}, "method": "One abrupt interface between two stoichiometric slabs in vacuum, at 0 K, with the film strained to the substrate. Indices are on the axes of each space group's standard setting. Each crystal was relaxed beforehand in r²SCAN+rVV10 in VASP. The learned potential PET-MAD ranked its faces and endings, and with D3 chose the arrangement, and but for magnetic metals and some other magnets set the film's thinning and inner displacements and each slab's far face, which DFT holds as they are. r²SCAN+rVV10 in our DFT code (PAW, 480 eV, dipole correction) relaxed up to 6 Å on each side of the interface, and the same atoms of each slab alone, for up to three pairs of endings. The values are those of the pair with the highest work of separation less the cost of its two cuts, which is the potential's less what the bare slabs gain in DFT.", "check_against_measurements": {"summary": "The works were compared with published values for 30 pairs. The 6 pairs of solid elements, whose values rest on estimated surface energies, were 0.27 J/m² off (root mean square), but the 24 of a metal on a carbide, nitride or boride, mostly measured as liquid drops and then raised by 28% (the median by which the solid metals' calculated surface energies exceed their liquids' measured surface tensions), were 1.3 J/m² too high on average, and their differences hardly beat predicting none (1.15 against 1.26 J/m²). The work functions of 41 faces, nearly all of elements, were 0.31 eV off, and 0.11 eV too low on average. Works between other compounds, and the distance, are unchecked. About a fifth of the library was added after this comparison: most of its magnets, ordered alloys and semimetals, every crystal of over 24 atoms, and those with Pr, Nd or a noble gas.", "properties": {"work of separation": {"bar": "missed, with an error in a change of 1.18 J/m², against a bar of 0.45 and 1.44 for predicting no change", "least_change_taken_as_resolved": "1.45 J/m²"}, "contact potential": {"bar": "missed, with an error in a change of 0.41 eV, against a bar of 0.30 and 0.82 for predicting no change", "least_change_taken_as_resolved": "0.45 eV"}}}, "warnings": ["Nothing tests how far the two crystals would react in time, or whether this interface could be grown. Other faces, endings or oxygen contents can give very different values."], "caution": "Some of these results are doubtful; see the notes after them.", "substrate": {"formula": "Ti2C", "space_group": "Fd-3m", "lattice_lengths_A": [8.612, 8.612, 8.612], "face": "(100)", "cells_in_the_ending": 1, "outer_planes_before_relaxing": "Ti₄C₂, Ti₄C₂ at 2.2 Å", "on_the_relaxed_bare_face": "each element's outermost atom lies at a depth of 0.0 Å for C and 0.2 Å for Ti", "bare_work_function_eV": 3.86}, "film": {"formula": "NiSi", "space_group": "Pnma", "lattice_lengths_A": [5.109, 3.329, 5.567], "face": "(111)", "cells_in_the_ending": 1, "outer_planes_before_relaxing": "Ni₂, NiSi at 1.1 Å, NiSi₂ at 1.4 Å, Si at 1.8 Å", "on_the_relaxed_bare_face": "each element's outermost atom lies at a depth of 0.0 Å for Ni and 0.7 Å for Si", "note": "The lattice lengths are the unstrained crystal's, and the bare levels the strained film's.", "bare_work_function_eV": 4.5}, "fit": "3 cells of NiSi(111) on 3 of Ti₂C(100), with [1-10] along [011], in 111.2 Å² and 228 atoms; the film is strained by +0.9% and −3.2% in the plane and +1.0% along its normal", "values": {"work_of_separation_J_per_m2": 3.46, "shortest_distance_across_A": 1.85, "contact_potential_eV": 0.65}, "standard_errors": {}, "definitions": {"work_of_separation_J_per_m2": "The energy to part the interface into two relaxed slabs, with the film still strained.", "shortest_distance_across_A": "The shortest distance between an atom of the substrate and one of the film.", "contact_potential_eV": "The film's work function less the substrate's, on the bare faces that join."}, "search": ["the learned potential PET-MAD, with D3's dispersion, relaxed 30 placings of 3 pairs of endings, and has a work of separation of 4.00 J/m² for this one", "Ti₂C ends, before relaxing and in one cell of its face, in Ti₄C₂, Ti₄C₂ at 2.2 Å", "NiSi ends, before relaxing and in one cell of its face, in Ni₂, NiSi at 1.1 Å, NiSi₂ at 1.4 Å, Si at 1.8 Å"], "other_endings": ["in the same DFT with NiSi ending in Ni, NiSi at 0.8 Å, NiSi₂ at 1.2 Å, Si at 1.5 Å (the cut goes through a plane of Ni₂, and leaves it partly filled, with Ni), which ranks 0.12 J/m² behind: contact potential +0.93 eV and work of separation 3.26 J/m², with a bare work function of 4.79 eV for NiSi and Ni–C nearest across (its joined cell's furthest atom, of Si, moved 0.75 Å)", "in the same DFT with NiSi ending in NiSi, NiSi₂ at 0.4 Å, Si at 0.8 Å, Ni₂ at 1.6 Å, which ranks 0.35 J/m² behind: contact potential +1.02 eV and work of separation 3.12 J/m², with a bare work function of 4.88 eV for NiSi and Si–C nearest across (its joined cell's furthest atom, of Si, moved 1.45 Å; less sure, for a rearranged joined cell)"], "bonding": "shortest distance across 1.85 Å (Ni–C, the film's atom first); contacts within 1.17 times their covalent radii and 0.7 Å of both atoms' shortest: Ni–C 3.6 per nm² at 1.85–2.02 Å, Si–C 1.8 per nm² at 1.93–1.96 Å, Ni–Ti 20.7 per nm² at 2.33–3.26 Å, Si–Ti 9.9 per nm² at 2.58–2.97 Å", "structure": {"cell_A": [[6.089, 0.0, 0.0], [0.0, 18.268, 0.0], [0.0, 0.0, 38.4]], "symbols": "Ti Ti C C Ti Ti Ti Ti C C Ti Ti Ti Ti C C Ti Ti Ti Ti C C Ti Ti Ti Ti C C Ti Ti Ti Ti C C Ti Ti Ti Ti C C Ti Ti Ti Ti C C Ti Ti Ti Ti C C Ti Ti Ti Ti C C Ti Ti Ti Ti C C Ti Ti Ti Ti C C Ti Ti Ti Ti C C Ti Ti Ti Ti C C Ti Ti Ti Ti C C Ti Ti Ti Ti C C Ti Ti Ti Ti C C Ti Ti Ti Ti C C Ti Ti Si Ni Si Si Ni Si Ni Ni Si Ni Si Si Ni Si Ni Ni Si Ni Si Si Ni Si Ni Ni Si Ni Si Si Ni Si Ni Ni Si Ni Si Si Ni Si Ni Ni Si Ni Si Si Ni Si Ni Ni Si Ni Si Si Ni Si Ni Ni Si Ni Si Si Ni Si Ni Ni Si Ni Si Si Ni Si Ni Ni Si Ni Si Si Ni Si Ni Ni Si Ni Si Si Ni Si Ni Ni Si Ni Si Si Ni Si Ni Ni Si Ni Si Si Ni Si Ni Ni Si Ni Si Si Ni Si Ni Ni Si Ni Si Si Ni Si Ni Ni", "substrate_atoms": 108, "positions_from_the_learned_potential_A": [[6.09, 1.42, 7.6], [0.0, 4.67, 7.59], [4.57, 18.27, 7.37], [1.51, 18.27, 7.37], [3.04, 4.66, 7.52], [3.04, 1.43, 7.52], [1.58, 18.27, 9.58], [4.51, 0.0, 9.58], [3.04, 1.51, 9.58], [3.04, 4.58, 9.58], [4.49, 3.05, 9.59], [1.6, 3.04, 9.59], [3.04, 4.5, 11.67], [3.04, 1.6, 11.66], [1.52, 3.04, 11.69], [4.57, 3.04, 11.69], [6.09, 1.59, 11.74], [0.0, 4.5, 11.73], [4.61, 3.04, 13.77], [1.42, 3.03, 13.8], [6.07, 4.56, 13.81], [6.05, 1.51, 13.82], [1.42, 0.0, 13.85], [4.61, 18.26, 13.86], [6.03, 1.44, 15.9], [6.05, 4.66, 15.89], [4.52, 0.01, 15.97], [1.48, 18.25, 15.95], [2.98, 4.65, 15.9], [2.97, 1.44, 15.99], [1.56, 6.2, 18.05], [4.42, 0.02, 18.09], [2.83, 1.53, 18.07], [2.87, 4.53, 17.88], [4.22, 2.99, 18.18], [1.25, 3.1, 17.87], [6.09, 7.51, 7.6], [0.0, 10.76, 7.59], [4.57, 6.09, 7.37], [1.51, 6.09, 7.37], [3.04, 10.75, 7.52], [3.04, 7.52, 7.52], [1.58, 6.09, 9.58], [4.51, 6.09, 9.58], [3.04, 7.6, 9.58], [3.04, 10.67, 9.58], [4.49, 9.14, 9.59], [1.6, 9.13, 9.59], [3.04, 10.59, 11.67], [3.04, 7.69, 11.66], [1.52, 9.13, 11.69], [4.57, 9.13, 11.69], [6.09, 7.68, 11.74], [0.0, 10.59, 11.73], [4.66, 9.15, 13.78], [1.46, 9.13, 13.8], [0.04, 10.66, 13.83], [6.08, 7.61, 13.81], [1.42, 6.08, 13.83], [4.63, 6.09, 13.83], [6.05, 7.51, 15.88], [0.06, 10.75, 15.93], [4.54, 6.05, 15.94], [1.49, 6.11, 15.92], [3.14, 10.76, 15.93], [3.07, 7.5, 15.9], [1.7, 12.21, 18.01], [4.41, 5.97, 18.08], [3.14, 7.61, 17.94], [3.15, 10.63, 18.04], [4.64, 9.11, 18.09], [1.71, 9.13, 17.74], [6.09, 13.6, 7.6], [0.0, 16.85, 7.59], [4.57, 12.18, 7.37], [1.51, 12.18, 7.37], [3.04, 16.84, 7.52], [3.04, 13.6, 7.52], [1.58, 12.18, 9.58], [4.51, 12.18, 9.58], [3.04, 13.69, 9.58], [3.04, 16.75, 9.58], [4.49, 15.23, 9.59], [1.6, 15.22, 9.59], [3.04, 16.68, 11.67], [3.04, 13.78, 11.66], [1.52, 15.22, 11.69], [4.57, 15.22, 11.69], [6.09, 13.77, 11.74], [0.0, 16.67, 11.73], [4.65, 15.21, 13.79], [1.46, 15.24, 13.79], [6.08, 16.74, 13.83], [0.04, 13.71, 13.83], [1.49, 12.19, 13.84], [4.7, 12.19, 13.86], [0.08, 13.65, 15.92], [6.06, 16.82, 15.92], [4.65, 12.2, 15.95], [1.6, 12.2, 15.94], [3.03, 16.83, 15.95], [3.14, 13.64, 15.95], [1.56, 18.19, 18.04], [4.57, 12.17, 18.02], [3.19, 13.72, 18.06], [3.07, 16.73, 18.04], [4.58, 15.32, 18.03], [1.71, 15.15, 17.96], [1.63, 16.09, 31.03], [3.33, 17.56, 30.81], [5.85, 13.2, 30.79], [5.53, 0.12, 30.74], [2.01, 13.93, 30.5], [3.89, 15.28, 30.33], [6.09, 15.18, 29.63], [1.1, 17.58, 29.32], [3.39, 17.37, 28.59], [5.15, 0.58, 28.36], [1.76, 14.55, 28.27], [5.41, 13.45, 28.17], [4.05, 15.22, 27.96], [5.81, 16.67, 27.8], [1.98, 16.48, 27.06], [3.06, 0.63, 26.8], [5.31, 0.39, 26.09], [5.05, 14.03, 25.87], [3.68, 15.77, 25.72], [1.24, 14.77, 25.66], [5.95, 16.52, 25.5], [1.64, 17.97, 25.28], [3.91, 17.69, 24.52], [2.97, 14.08, 24.3], [5.21, 13.94, 23.53], [0.95, 15.29, 23.25], [5.6, 16.98, 23.14], [3.18, 15.95, 22.89], [1.78, 17.76, 23.03], [1.57, 13.11, 22.82], [5.83, 0.74, 22.09], [4.88, 15.29, 21.46], [1.18, 14.93, 20.92], [2.89, 16.43, 20.07], [1.45, 18.14, 20.75], [4.99, 17.36, 20.67], [1.7, 12.59, 20.66], [3.46, 13.97, 19.97], [6.05, 13.89, 19.32], [0.36, 16.45, 19.4], [5.69, 10.0, 31.03], [1.3, 11.47, 30.81], [3.82, 7.11, 30.79], [3.5, 12.3, 30.74], [6.07, 7.84, 30.5], [1.86, 9.19, 30.33], [4.06, 9.09, 29.63], [5.16, 11.49, 29.32], [1.36, 11.28, 28.59], [3.12, 12.75, 28.36], [5.82, 8.46, 28.27], [3.38, 7.36, 28.17], [2.02, 9.13, 27.96], [3.78, 10.58, 27.8], [6.04, 10.39, 27.06], [1.03, 12.81, 26.8], [3.28, 12.57, 26.09], [3.02, 7.94, 25.87], [1.65, 9.68, 25.72], [5.3, 8.68, 25.66], [3.92, 10.43, 25.5], [5.7, 11.88, 25.28], [1.85, 11.67, 24.63], [0.87, 7.95, 24.3], [3.14, 7.78, 23.57], [4.92, 9.26, 23.29], [3.53, 11.06, 23.17], [1.12, 9.95, 23.31], [5.81, 11.76, 23.05], [5.53, 7.06, 22.75], [3.82, 13.01, 22.05], [2.74, 9.31, 21.86], [4.83, 9.06, 20.98], [0.58, 10.36, 21.25], [5.48, 12.2, 20.69], [2.62, 10.52, 19.89], [5.49, 6.86, 20.42], [0.98, 8.43, 20.11], [3.16, 7.98, 19.82], [0.14, 10.6, 19.03], [3.66, 3.91, 31.03], [5.36, 5.38, 30.81], [1.79, 1.02, 30.79], [1.47, 6.21, 30.74], [4.04, 1.76, 30.5], [5.92, 3.1, 30.33], [2.03, 3.0, 29.63], [3.13, 5.4, 29.32], [5.42, 5.19, 28.59], [1.09, 6.66, 28.36], [3.79, 2.37, 28.27], [1.35, 1.27, 28.17], [6.08, 3.04, 27.96], [1.75, 4.49, 27.8], [4.01, 4.3, 27.06], [5.09, 6.72, 26.8], [1.25, 6.48, 26.09], [0.99, 1.85, 25.87], [5.71, 3.59, 25.72], [3.27, 2.59, 25.66], [1.9, 4.34, 25.5], [3.67, 5.79, 25.28], [5.91, 5.55, 24.56], [4.98, 1.89, 24.31], [1.13, 1.68, 23.58], [2.88, 3.15, 23.44], [1.52, 4.95, 23.19], [5.2, 3.81, 23.08], [3.8, 5.58, 23.03], [3.55, 0.95, 22.82], [1.68, 6.94, 21.99], [0.87, 3.19, 21.74], [3.21, 2.89, 21.26], [4.86, 4.32, 20.77], [3.38, 6.02, 20.81], [0.83, 5.2, 20.6], [3.78, 0.83, 20.57], [5.73, 2.11, 20.07], [1.87, 1.87, 19.77], [2.59, 4.31, 19.69]], "relaxed_positions_A": [[6.09, 1.42, 7.6], [0.0, 4.67, 7.59], [4.57, 18.27, 7.37], [1.51, 18.27, 7.37], [3.04, 4.66, 7.52], [3.04, 1.43, 7.52], [1.58, 18.27, 9.58], [4.51, 0.0, 9.58], [3.04, 1.51, 9.58], [3.04, 4.58, 9.58], [4.49, 3.05, 9.59], [1.6, 3.04, 9.59], [3.04, 4.5, 11.67], [3.04, 1.6, 11.66], [1.52, 3.04, 11.69], [4.57, 3.04, 11.69], [6.09, 1.59, 11.74], [0.0, 4.5, 11.73], [4.62, 3.04, 13.77], [1.41, 3.04, 13.79], [6.07, 4.56, 13.82], [6.06, 1.51, 13.83], [1.42, -0.0, 13.88], [4.61, 18.26, 13.88], [6.02, 1.44, 15.91], [6.06, 4.65, 15.9], [4.51, 0.02, 16.0], [1.48, 18.25, 15.98], [2.99, 4.65, 15.92], [2.96, 1.44, 16.03], [1.55, 6.17, 18.07], [4.42, 0.01, 18.14], [2.8, 1.54, 18.12], [2.9, 4.52, 17.9], [4.24, 2.96, 18.23], [1.25, 3.12, 17.95], [6.09, 7.51, 7.6], [0.0, 10.76, 7.59], [4.57, 6.09, 7.37], [1.51, 6.09, 7.37], [3.04, 10.75, 7.52], [3.04, 7.52, 7.52], [1.58, 6.09, 9.58], [4.51, 6.09, 9.58], [3.04, 7.6, 9.58], [3.04, 10.67, 9.58], [4.49, 9.14, 9.59], [1.6, 9.13, 9.59], [3.04, 10.59, 11.67], [3.04, 7.69, 11.66], [1.52, 9.13, 11.69], [4.57, 9.13, 11.69], [6.09, 7.68, 11.74], [0.0, 10.59, 11.73], [4.66, 9.15, 13.78], [1.45, 9.13, 13.79], [0.03, 10.66, 13.84], [6.08, 7.61, 13.81], [1.43, 6.09, 13.84], [4.63, 6.09, 13.84], [6.06, 7.53, 15.89], [0.06, 10.73, 15.96], [4.54, 6.06, 15.96], [1.5, 6.12, 15.94], [3.12, 10.73, 15.99], [3.06, 7.52, 15.95], [1.68, 12.21, 18.05], [4.44, 5.97, 18.11], [3.13, 7.61, 18.0], [3.15, 10.62, 18.1], [4.65, 9.11, 18.15], [1.69, 9.1, 17.83], [6.09, 13.6, 7.6], [0.0, 16.85, 7.59], [4.57, 12.18, 7.37], [1.51, 12.18, 7.37], [3.04, 16.84, 7.52], [3.04, 13.6, 7.52], [1.58, 12.18, 9.58], [4.51, 12.18, 9.58], [3.04, 13.69, 9.58], [3.04, 16.75, 9.58], [4.49, 15.23, 9.59], [1.6, 15.22, 9.59], [3.04, 16.68, 11.67], [3.04, 13.78, 11.66], [1.52, 15.22, 11.69], [4.57, 15.22, 11.69], [6.09, 13.77, 11.74], [0.0, 16.67, 11.73], [4.66, 15.22, 13.79], [1.45, 15.24, 13.79], [6.07, 16.75, 13.84], [0.03, 13.7, 13.84], [1.48, 12.18, 13.87], [4.69, 12.18, 13.89], [0.08, 13.63, 15.95], [6.05, 16.83, 15.94], [4.64, 12.18, 15.98], [1.61, 12.18, 15.96], [3.02, 16.83, 16.01], [3.13, 13.62, 15.99], [1.53, 18.2, 18.09], [4.58, 12.16, 18.06], [3.2, 13.71, 18.11], [3.05, 16.73, 18.09], [4.59, 15.34, 18.07], [1.71, 15.12, 18.05], [1.63, 16.12, 31.13], [3.33, 17.59, 30.9], [5.84, 13.22, 30.88], [5.53, 0.15, 30.83], [2.0, 13.96, 30.59], [3.88, 15.31, 30.42], [6.08, 15.2, 29.72], [1.09, 17.61, 29.41], [3.38, 17.39, 28.69], [5.14, 0.6, 28.46], [1.75, 14.58, 28.37], [5.4, 13.48, 28.26], [4.04, 15.25, 28.06], [5.8, 16.7, 27.89], [1.97, 16.51, 27.15], [3.05, 0.66, 26.9], [5.3, 0.42, 26.18], [5.04, 14.06, 25.96], [3.67, 15.8, 25.81], [1.23, 14.8, 25.75], [5.95, 16.54, 25.6], [1.63, 18.0, 25.37], [3.92, 17.71, 24.6], [2.96, 14.1, 24.39], [5.21, 13.93, 23.61], [0.95, 15.3, 23.33], [5.6, 16.99, 23.21], [3.16, 15.97, 22.97], [1.77, 17.77, 23.13], [1.59, 13.13, 22.86], [5.85, 0.75, 22.17], [4.88, 15.31, 21.56], [1.2, 14.96, 20.97], [2.89, 16.43, 20.08], [1.49, 18.14, 20.83], [5.0, 17.37, 20.73], [1.74, 12.63, 20.69], [3.51, 14.0, 20.03], [5.99, 13.94, 19.44], [0.34, 16.49, 19.43], [5.69, 10.03, 31.13], [1.3, 11.5, 30.9], [3.81, 7.14, 30.88], [3.5, 12.32, 30.83], [6.06, 7.87, 30.59], [1.85, 9.22, 30.42], [4.05, 9.12, 29.72], [5.15, 11.52, 29.41], [1.35, 11.3, 28.69], [3.11, 12.78, 28.46], [5.81, 8.49, 28.37], [3.37, 7.39, 28.26], [2.01, 9.16, 28.06], [3.77, 10.61, 27.89], [6.03, 10.42, 27.15], [1.02, 12.83, 26.9], [3.27, 12.6, 26.18], [3.01, 7.97, 25.96], [1.64, 9.71, 25.81], [5.29, 8.71, 25.75], [3.92, 10.46, 25.6], [5.69, 11.91, 25.37], [1.84, 11.7, 24.71], [0.88, 7.97, 24.4], [3.15, 7.78, 23.65], [4.91, 9.26, 23.39], [3.52, 11.05, 23.24], [1.14, 9.96, 23.39], [5.81, 11.76, 23.14], [5.57, 7.08, 22.82], [3.85, 12.97, 22.1], [2.77, 9.31, 21.9], [4.88, 9.05, 21.06], [0.6, 10.38, 21.33], [5.51, 12.2, 20.76], [2.59, 10.56, 19.94], [5.56, 6.88, 20.47], [1.05, 8.44, 20.25], [3.23, 7.99, 19.87], [0.14, 10.57, 19.14], [3.66, 3.94, 31.13], [5.36, 5.41, 30.9], [1.78, 1.05, 30.88], [1.47, 6.24, 30.83], [4.03, 1.78, 30.59], [5.91, 3.13, 30.42], [2.02, 3.03, 29.72], [3.12, 5.43, 29.41], [5.41, 5.22, 28.69], [1.08, 6.69, 28.46], [3.78, 2.4, 28.37], [1.34, 1.3, 28.26], [6.07, 3.07, 28.06], [1.74, 4.52, 27.89], [4.0, 4.33, 27.15], [5.08, 6.75, 26.9], [1.24, 6.51, 26.18], [0.98, 1.88, 25.96], [5.7, 3.62, 25.81], [3.26, 2.62, 25.75], [1.89, 4.37, 25.6], [3.66, 5.82, 25.37], [5.92, 5.57, 24.64], [4.97, 1.9, 24.4], [1.13, 1.68, 23.67], [2.89, 3.16, 23.51], [1.53, 4.95, 23.25], [5.21, 3.82, 23.15], [3.82, 5.59, 23.12], [3.55, 0.96, 22.88], [1.72, 6.93, 22.06], [0.87, 3.19, 21.83], [3.21, 2.92, 21.32], [4.9, 4.31, 20.79], [3.45, 6.03, 20.89], [0.88, 5.19, 20.65], [3.81, 0.85, 20.65], [5.75, 2.09, 20.15], [1.88, 1.89, 19.83], [2.65, 4.34, 19.72]], "largest_force_eV_per_A": 0.03}, "notes_on_the_results": {"warnings": ["The joined cell has rearranged, moving an atom of Ni in NiSi by 1.7 Å, and another search could end elsewhere."]}, "run_times": ["structure search with the learned potential PET-MAD and D3 (228 atoms): 396 s on 16 vCPUs (Intel Xeon).", "r²SCAN+rVV10 relaxation of a slab in our DFT code, 7 runs (108 to 228 atoms): 216 to 2,890 s each on 16 vCPUs (Intel Xeon).", "r²SCAN+rVV10 single point of a slab in our DFT code, 3 runs (228 atoms): 298 to 457 s each on 60 vCPUs (Intel Xeon).", "r²SCAN+rVV10 single point of a slab in our DFT code, 4 runs (108 to 120 atoms): 166 to 347 s each on 16 vCPUs (Intel Xeon)."]}